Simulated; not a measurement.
{"formula": "BaRh2Ge2", "space_group": "I4/mmm", "property": "Seebeck coefficient against doping and temperature", "of": {"carriers": "holes"}, "method": {"name": "Boltzmann equation at a constant relaxation time, on r²SCAN's bands with spin–orbit coupling", "program": "The DFT code and BoltzTraP2 26.3.1", "known_error": "In our tests on six undoped semimetals at 300 K, it had the wrong sign in four, and missed the measured coefficients by 9 to 177 μV/K. In later tests with the DFT code on ScAs and WSi₂, whose bands overlap by over 1 eV, it had the right signs, and missed their small coefficients by up to 7 μV/K. Our only test on a doped crystal whose bands overlap by over 0.1 eV in r²SCAN was Cu₃SbSe₄, which is really a semiconductor, and there it missed measured coefficients by up to 340 μV/K."}, "notes": ["Each mass is that of one parabolic band with as many holes and the same conductivity or Seebeck coefficient. Those are of the holes alone, and count the undoped crystal's own among them.", "The values without an axis are for grains of all orientations side by side.", "While one sign of carrier conducts, the coefficient depends on how the relaxation time changes with energy, and not on its length. The second set of values has scattering in proportion to the density of states, which in doped crystals missed measurements by more, nearly always falling short, and sometimes had the wrong sign. Among undoped semimetals it had the measured sign in CoSi, NbP, NbAs, TaAs and ScAs, but on r²SCAN's bands not in Fe₂VAl.", "Doping only moves the Fermi level in the static crystal's bands, which is crude at 10²¹ per cm³. Phonon drag and polarons are left out, and whether the crystal can be so doped or so heated isn't calculated."], "caution": "Some of these results are doubtful; see the notes after them.", "values": {"net_doping_per_cm3": [1e+18, 1e+19, 1e+20, 1e+21], "seebeck_coefficient_microvolt_per_K": {"300 K": [-1, -1, -1, 1], "600 K": [-3, -3, -2, 2], "900 K": [-5, -4, -4, 2]}, "seebeck_coefficient_with_scattering_by_density_of_states_microvolt_per_K": {"300 K": [2, 2, 1, -2], "600 K": [5, 5, 4, 0], "900 K": [8, 8, 8, 3]}, "seebeck_coefficient_by_axis_microvolt_per_K": {"a": {"300 K": [-6, -6, -5, -3], "600 K": [-12, -12, -11, -5], "900 K": [-17, -17, -16, -7]}, "c": {"300 K": [3, 3, 3, 4], "600 K": [6, 6, 6, 8], "900 K": [8, 8, 9, 10]}}, "conductivity_over_relaxation_time_1e18_per_ohm_m_s": {"300 K": [200, 200, 200, 200], "600 K": [210, 210, 210, 210], "900 K": [210, 210, 210, 210]}, "conductivity_over_relaxation_time_by_axis_1e18_per_ohm_m_s": {"a": {"300 K": [150, 150, 150, 140], "600 K": [150, 150, 150, 150], "900 K": [160, 160, 160, 150]}, "c": {"300 K": [310, 310, 310, 320], "600 K": [310, 310, 310, 320], "900 K": [310, 310, 310, 320]}}, "undoped_seebeck_coefficient_microvolt_per_K": {"300 K": -1, "600 K": -3, "900 K": -5}, "undoped_seebeck_coefficient_with_scattering_by_density_of_states_microvolt_per_K": {"300 K": 2, "600 K": 5, "900 K": 8}, "undoped_seebeck_coefficient_by_axis_microvolt_per_K": {"a": {"300 K": -6, "600 K": -12, "900 K": -17}, "c": {"300 K": 3, "600 K": 6, "900 K": 8}}, "undoped_conductivity_over_relaxation_time_1e18_per_ohm_m_s": {"300 K": 200, "600 K": 210, "900 K": 210}, "undoped_conductivity_over_relaxation_time_by_axis_1e18_per_ohm_m_s": {"a": {"300 K": 150, "600 K": 150, "900 K": 160}, "c": {"300 K": 310, "600 K": 310, "900 K": 310}}, "undoped_carriers_of_each_sign_per_cm3": {"300 K": 2e+21, "600 K": 2.1e+21, "900 K": 2.1e+21}, "fermi_level_below_the_valence_band_top_eV": {"300 K": [0.84, 0.84, 0.84, 0.93], "600 K": [0.84, 0.84, 0.85, 0.93], "900 K": [0.84, 0.84, 0.85, 0.93]}, "conductivity_mass_in_electron_masses": {"300 K": [0.44, 0.44, 0.44, 0.49], "600 K": [0.44, 0.44, 0.44, 0.49], "900 K": [0.45, 0.45, 0.45, 0.5]}, "seebeck_mass_in_electron_masses": {"300 K": [0.35, 0.35, 0.35, 0.46], "600 K": [0.37, 0.37, 0.38, 0.47], "900 K": [0.41, 0.41, 0.42, 0.49]}, "highest_power_factor_over_relaxation_time_1e10_W_per_m_K2_s": {"300 K": 0.022, "600 K": 0.074, "900 K": 0.064}, "doping_at_that_power_factor_per_cm3": {"300 K": 1e+21, "600 K": 1e+21, "900 K": 1e+21}, "seebeck_coefficient_at_that_power_factor_microvolt_per_K": {"300 K": 1, "600 K": 2, "900 K": 2}, "overlap_of_these_bands_eV": 1.54}, "structure": {"cell": {"a": 4.186, "c": 12.213}, "sites": [["Ba", "2a", 0, 0, 0], ["Rh", "4d", 0, 0.5, 0.25], ["Ge", "4e", 0, 0, 0.3513]], "relaxed_in": "r²SCAN", "starting_structure": "a calculated one from the Materials Project"}, "ground_state": {"method": "r²SCAN", "program": "dft", "energy_above_hull_meV_per_atom": 0, "magnetic_order": "none"}, "notes_on_the_results": {"notes": ["The undoped crystal's own electrons and holes change the coefficient by 10 μV/K or more up to 10²¹ per cm³ at 300 K, up to 10²¹ at 600 K and up to 10²¹ at 900 K, and the second set's often at heavier doping and lower temperature too. Those values, of which some even have their sign reversed, hang on the overlap, and on giving electrons and holes the same relaxation time. HSE06 gives these bands no gap.", "The bands have an overlap of 1.54 eV, against an overlap of 1.44 eV without spin–orbit coupling. A narrow gap or an overlap can change much with the method, and these results with it.", "Within 0.3 eV of their top, the valence bands have maxima at a point near k = (0.19, 0, 1) (4 valleys). Here k is in the reciprocal axes of the conventional cell. Valleys with a barrier of under 15 meV between them count as one.", "BoltzTraP2 interpolated the bands from 778 k-points that symmetry leaves distinct, and misses further points in and around the overlap by about 3 meV.", "If the real crystal has a gap, even HSE06 may leave it too narrow or closed, since the structure was relaxed without one, which can move the bonds that set it.", "The undoped values hang on the overlap, and the coefficient above all on the assumption that electrons and holes have the same relaxation time. At 300, 600 and 900 K the two sets disagree even in its sign, so the bands alone don't settle it.", "The highest power factor is sought among the dopings of 10¹⁷ to 10²¹ per cm³ that give the coefficient the carriers' own sign, and leave the Fermi level within 0.5 eV of the overlap. At 300, 600 and 900 K it is still rising at one of those limits. At 300, 600 and 900 K its coefficient is under 100 μV/K in size, so the carriers' own conduction of heat would leave a poor thermoelectric.", "The remaining notes are on the crystal's structure and ground state.", "Learned potentials relaxed some other structures of this formula and put them higher, and DFT didn't calculate them, so one may still be lower."]}, "run_times": {"this_property": ["r²SCAN+SOC single point with band energies, 4 runs (5 atoms, 512 k-points): from 13 s (bands at 48 k-points) to 27 s (bands at 249 k-points) on 16 vCPUs (AMD EPYC), summing to 90 s.", "BoltzTraP2, band interpolation and Boltzmann transport (5 atoms, 8 bands, 778 irreducible k-points): 42 s on 4 vCPUs (Intel Xeon).", "BoltzTraP2, band interpolation and search for valleys (5 atoms, 8 bands, 778 irreducible k-points): 24 s on 4 vCPUs (Intel Xeon).", "Together these used 28 vCPU-minutes."]}}